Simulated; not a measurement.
{"formula": "SrAl2Se2S2", "space_group": "Cccm", "property": "electronic permittivity and Born charges", "method": {"name": "HSE06 perturbation theory, with the ions held, on the structure from r²SCAN+rVV10", "program": "dft", "known_error": "In our tests of HSE06 on 19 crystals without moments, the electronic permittivity was typically 2% from the measured one, and at worst 35% too low."}, "notes": ["The indices and the reflectance, at normal incidence, hold well below the gap and above the vibrations, and the polarisability is by Clausius and Mossotti's relation. A single permittivity is a mean over directions, and the single index and the reflectance follow from the mean electronic permittivity. The principal indices are listed lowest first, and the birefringence is their spread.", "Tensors have x along a and y in the plane of a and b, and a Born tensor is that of the atom at its site's listed position, with a row for each direction of the field.", "The structure's stability wasn't tested in HSE06.", "The remaining notes are on the crystal's structure and ground state.", "The gap in r²SCAN+rVV10 is typically 20 to 30% too narrow, by our tests."], "structure": {"cell": {"a": 6.079, "b": 10.658, "c": 10.779}, "sites": [["Sr", "4a", 0, 0, 0.25], ["Al", "8l", 0.0076, 0.2616, 0], ["Se", "8k", 0.25, 0.25, 0.3322], ["S", "8l", 0.231, 0.0893, 0]], "relaxed_in": "r²SCAN+rVV10", "starting_structure": "a calculated one, made by putting other elements into a structure from the Materials Project or the Crystallography Open Database and relaxing it with the learned potential PET-OMat"}, "values": {"electronic_permittivity": 4.59, "refractive_index": 2.14, "principal_refractive_indices": [2.049, 2.145, 2.23], "birefringence": 0.181, "reflectance_below_the_gap": 0.132, "electronic_polarisability_Å3_per_formula_unit": 22.7, "electronic_permittivity_tensor": [[4.97, 0, 0], [0, 4.2, 0], [0, 0, 4.6]], "born_charges_e": [{"site": "Sr", "mean": 2.56, "tensor": [[1.95, 0, 0], [0, 2.96, 0], [0, 0, 2.78]]}, {"site": "Al", "mean": 2.42, "tensor": [[3.27, 0.23, 0], [0.02, 1.84, 0], [0, 0, 2.15]]}, {"site": "Se", "mean": -1.75, "tensor": [[-1.95, -0.29, 0], [-0.3, -1.34, 0], [0, 0, -1.95]]}, {"site": "S", "mean": -1.96, "tensor": [[-2.3, -0.19, 0], [-0.21, -1.98, 0], [0, 0, -1.59]]}]}, "ground_state": {"method": "r²SCAN+rVV10", "program": "dft", "energy_above_hull_meV_per_atom": 11, "magnetic_order": "none"}, "run_times": {"this_property": ["HSE06 single point (14 atoms, 12 k-points): 10 s on 16 vCPUs (AMD EPYC).", "HSE06 DFPT permittivity and Born charges with their ground state (14 atoms, 12 k-points, further k-points of its own for the field's response): 57 s on 16 vCPUs (AMD EPYC).", "Together these used 18 vCPU-minutes."]}}